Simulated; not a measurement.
{"formula": "ZnSb", "space_group": "Pbca", "property": "the gap and the moments in a hybrid functional", "method": {"name": "a hybrid functional, starting from the crystal as relaxed in r²SCAN", "program": "dft", "settings": {"hybrid": "r2SCAN0"}, "run_in": "r²SCAN0", "as_run": ["The DFT code calculated the crystal as relaxed in r²SCAN, with no atom moved, in r²SCAN0, which has 25% exact exchange at every range, with the rest of exchange and correlation from r²SCAN."], "in_general": "Bands and any moments are made self-consistent in the hybrid from the ground state's magnetic order, with atoms held and without spin–orbit coupling. The less a crystal screens, the more exact exchange it needs. In our tests against 125 nonmagnetic solids' measured gaps, HSE06 was mostly nearer where PBE0 gave under 5 eV, which averaged 0.5 too wide. PBE0 was nearer above. Beyond 6.5 eV both fell short. The DFT code gives the levels and the moments, and our own scripts find the band edges among them."}, "notes": ["The DFT code calculated the crystal as relaxed in r²SCAN, with no atom moved, in r²SCAN0, which has 25% exact exchange at every range, with the rest of exchange and correlation from r²SCAN."], "values": {"band_gap_by_r²SCAN0_in_eV": 1.33}, "structure": {"cell": {"a": 6.22, "b": 7.729, "c": 8.138}, "sites": [["Zn", "8c", 0.0366, 0.1041, 0.1269], ["Sb", "8c", 0.1416, 0.5832, 0.8914]], "relaxed_in": "r²SCAN", "starting_structure": "a measured one from the Crystallography Open Database"}, "notes_on_the_results": {"notes": ["Band gap (r²SCAN0): 1.33 eV, indirect, from a point near k = (0.43, 0, 0) to a point near k = (0.27, 0.24, 0.12). At their nearest, the two edges' k-points lie 0.27 Å⁻¹ apart. The least direct gap is 1.68 eV, at a point near k = (0.47, 0, 0). r²SCAN's own gap is 0.36 eV, and its least direct gap is 0.66 eV. Here k is in the reciprocal axes of the conventional cell."]}, "run_times": {"this_calculation": ["r²SCAN0 single point (16 atoms, 54 k-points): 4.2 min on 16 vCPUs (Intel Xeon).", "r²SCAN0 single point with band energies (16 atoms, 54 k-points, bands at 10 k-points): 4.5 min on 16 vCPUs (AMD EPYC).", "Together these used 2.3 vCPU-hours."]}}